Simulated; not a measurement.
{"formula": "Ti2IrPdAl2", "space_group": "P-6m2", "property": "electric field gradients and quadrupole couplings", "method": {"name": "r²SCAN", "program": "our DFT code", "known_error": "These runs use our DFT code's usual PAW data, as the ground state did."}, "notes": ["The gradients are for atoms at rest. Vzz is the tensor's principal value of largest size. A coupling is the size of eQVzz/h, for the isotope's tabulated quadrupole moment Q (Stone, IAEA, INDC(NDS)-0833, 2021). A site's number counts its element's sites in the structure's order.", "Spin–orbit coupling is left out, which can move the gradients at and beside Ir. In our tests it moved some heavy elements' by next to nothing, and Bi's in Bi₂Se₃ by over half.", "At Ti, Pd, Al1 and Al2, a coarser mesh of k-points may change the gradient by up to a quarter, or by 0.04 × 10²¹ V/m² where it is small.", "The gradients are those of the magnetic state, whose order, uneven filling of the orbitals or slight distortion can give a site a gradient or an asymmetry that the structure's symmetry forbids. Where it makes a site's atoms differ, the largest is given. An NQR line leaves out the hyperfine field of that order, which would split it."], "caution": "The crystal's structure or ground state is in some doubt; see the notes after the results.", "values": {"sites": {"Ti": {"Vzz_1e21_V_per_m2": -1.43, "asymmetry": 0.0, "isotope": "49Ti", "quadrupole_coupling_size_MHz": 8.52, "highest_NQR_line_MHz": 1.83}, "Ir": {"Vzz_1e21_V_per_m2": 23.4, "asymmetry": 0.0, "Vzz_axis": "along c (towards a neighbouring Al)", "isotope": "191Ir", "quadrupole_coupling_size_MHz": 462, "highest_NQR_line_MHz": 231}, "Pd": {"Vzz_1e21_V_per_m2": 8.47, "asymmetry": 0.0, "isotope": "105Pd", "quadrupole_coupling_size_MHz": 135, "highest_NQR_line_MHz": 40.5}, "Al1": {"Vzz_1e21_V_per_m2": 0.74, "asymmetry": 0.0, "isotope": "27Al", "quadrupole_coupling_size_MHz": 2.61, "highest_NQR_line_MHz": 0.782}, "Al2": {"Vzz_1e21_V_per_m2": 4.08, "asymmetry": 0.0, "isotope": "27Al", "quadrupole_coupling_size_MHz": 14.5, "highest_NQR_line_MHz": 4.34}}}, "structure": {"cell": {"a": 4.417, "c": 5.34}, "sites": [["Ti", "2g", 0, 0, 0.2383], ["Ir", "1c", "1/3", "2/3", 0], ["Pd", "1f", "2/3", "1/3", 0.5], ["Al", "1d", "1/3", "2/3", 0.5], ["Al", "1e", "2/3", "1/3", 0]], "relaxed_in": "r²SCAN", "starting_structure": "a calculated one from the Open Quantum Materials Database"}, "ground_state": {"method": "r²SCAN", "program": "our DFT code", "energy_above_hull_meV_per_atom": 82, "magnetic_order": "antiferromagnetic"}, "notes_on_the_results": {"notes": ["By Löwdin's projections in our DFT code, Ir's d orbitals hold 8.12 electrons, and dxy + dx²−y² − (dxz + dyz)/2 − dz² is −0.05, with z along the axis of Vzz. These counts move charge from anions to cations, so they compare only between sites with like neighbours, and to about 0.03 electron. A positive imbalance makes Vzz more positive, but uneven p orbitals, which aren't counted, often outweigh it.", "The gradient at Pd is what is left of large parts that cancel. In our repeats of gradients over 0.3 × 10²¹ V/m² that passed our other checks, our DFT code's and VASP's sizes differed by over a quarter at 3 of 36 sites of Pd.", "The gradient at Ir is less sure than the known error says.", "The remaining notes are on the crystal's structure and ground state.", "DFT often gives a metal weak moments that the real one lacks, so this one's may not be real."]}, "run_times": {"this_property": ["Our DFT code, r²SCAN single point with electric field gradients (12 atoms, 1,350 k-points, spin-polarised): 2.4 min on 4 vCPUs (Intel Xeon).", "Our DFT code, r²SCAN single point with electric field gradients on a coarser k-mesh as a check (12 atoms, 605 k-points, spin-polarised): 2.0 min on 4 vCPUs (Intel Xeon).", "Our DFT code, r²SCAN single point (12 atoms, 605 k-points, spin-polarised): 22 s on 16 vCPUs (AMD EPYC).", "Together these used 24 vCPU-minutes."]}}